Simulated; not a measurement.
{"formula": "Pb3O2Br2", "space_group": "Pnma", "property": "dielectric response", "method": {"name": "r²SCAN perturbation theory for the field, and r²SCAN+rVV10 finite displacements for the vibrations, at 0 K", "program": "dft", "known_error": "In our tests of r²SCAN on salts of Pb or Bi, without spin–orbit coupling, the static permittivity was typically 17% from the measured one and up to 68% (12 crystals), and no electronic permittivity under 10 was compared with a measurement."}, "notes": ["The indices and the reflectance, at normal incidence, hold well below the gap and above the vibrations, and the polarisability is by Clausius and Mossotti's relation. A single permittivity is a mean over directions, and the single index and the reflectance follow from the mean electronic permittivity. The principal indices are listed lowest first, and the birefringence is their spread.", "Tensors have x along a and y in the plane of a and b, and a Born tensor is that of the atom at its site's listed position, with a row for each direction of the field. An element's sites are numbered in the structure's order.", "The listed frequencies are harmonic, at Γ and transverse, with each degenerate set given once. Stability away from Γ wasn't calculated.", "The remaining notes are on the crystal's structure and ground state.", "The gap in r²SCAN+rVV10 is typically 20 to 30% too narrow, by our tests.", "With spin–orbit coupling a gap in r²SCAN+rVV10 is usually too narrow, so it needn't be nearer the real one than the gap without."], "caution": "The crystal's structure or ground state is in some doubt; see the notes after the results.", "structure": {"cell": {"a": 12.229, "b": 5.876, "c": 9.787}, "sites": [["Pb", "4c", 0.0583, 0.25, 0.2118], ["Pb", "4c", 0.0776, 0.25, 0.5802], ["Pb", "4c", 0.286, 0.25, 0.8698], ["O", "8d", 0.079, 0.0042, 0.3905], ["Br", "4c", 0.3113, 0.25, 0.1966], ["Br", "4c", 0.369, 0.25, 0.5758]], "relaxed_in": "r²SCAN+rVV10", "starting_structure": "a measured one from the Crystallography Open Database"}, "values": {"static_permittivity": 18.0, "electronic_permittivity": 5.18, "ionic_permittivity": 12.9, "refractive_index": 2.28, "principal_refractive_indices": [2.252, 2.287, 2.289], "birefringence": 0.037, "reflectance_below_the_gap": 0.152, "electronic_polarisability_Å3_per_formula_unit": 24.4, "static_permittivity_tensor": [[17.1, 0, 0], [0, 21.1, 0], [0, 0, 15.9]], "electronic_permittivity_tensor": [[5.24, 0, 0], [0, 5.23, 0], [0, 0, 5.07]], "born_charges_e": [{"site": "Pb1", "mean": 3.18, "tensor": [[3.12, 0, -0.35], [0, 3.4, 0], [-0.21, 0, 3.03]]}, {"site": "Pb2", "mean": 3.06, "tensor": [[2.93, 0, -0.21], [0, 3.72, 0], [-0.21, 0, 2.54]]}, {"site": "Pb3", "mean": 2.97, "tensor": [[2.6, 0, 0.14], [0, 3.29, 0], [0.32, 0, 3.03]]}, {"site": "O", "mean": -2.72, "tensor": [[-2.24, 0.09, 0.22], [0.48, -3.49, 0.11], [0.36, -0.04, -2.43]]}, {"site": "Br1", "mean": -2.0, "tensor": [[-2.76, 0, 0.01], [0, -1.6, 0], [0.1, 0, -1.63]]}, {"site": "Br2", "mean": -1.79, "tensor": [[-1.42, 0, 0.1], [0, -1.82, 0], [0.25, 0, -2.12]]}], "infrared_active_frequencies_cm-1": [28, 43, 47, 51, 58, 62, 66, 67, 70, 74, 76, 83, 87, 94, 97, 101, 102, 104, 110, 119, 139, 140, 209, 305, 335, 354, 356, 412, 414, 477, 489], "permittivity_that_each_adds": [0.02, 0.03, 0.05, 0.24, 1.53, 0.14, 0.0, 0.22, 3.24, 2.45, 0.01, 0.2, 1.38, 0.21, 0.0, 0.03, 0.07, 0.06, 0.0, 0.11, 0.0, 0.0, 0.96, 0.0, 0.41, 0.86, 0.4, 0.13, 0.05, 0.0, 0.04], "other_optical_frequencies_cm-1": [25, 25, 32, 33, 33, 47, 53, 57, 58, 61, 63, 64, 67, 71, 72, 73, 75, 77, 79, 83, 86, 88, 89, 92, 92, 93, 96, 98, 108, 112, 122, 125, 125, 137, 139, 209, 276, 276, 290, 291, 304, 344, 344, 354, 371, 372, 421, 430, 466, 484], "highest_polar_longitudinal_frequency_cm-1": 496}, "ground_state": {"method": "r²SCAN+rVV10", "program": "dft", "energy_above_hull_meV_per_atom": 0, "magnetic_order": "none"}, "notes_on_the_results": {"notes": ["Of the 12.9 that the ions add to the mean permittivity, 3.24 comes from the vibration at 70 cm⁻¹ (kinetic energy 81% Br and 19% Pb), 2.45 from that at 74 cm⁻¹ (69% Br and 31% Pb) and 1.53 from that at 58 cm⁻¹ (62% Br and 38% Pb). The lowest vibration that adds 0.1 or more is at 51 cm⁻¹ (70% Br and 29% Pb), and adds 0.24. The polar vibrations' mean frequency, weighted by what each adds and taken over inverse squares, is 79 cm⁻¹.", "The lowest optical vibration's kinetic energy is 78% Pb and 20% Br, and the highest one's 98% O.", "The structure's symmetry forbids piezoelectricity.", "The remaining notes are on the crystal's structure and ground state.", "The ground state's band edges weren't searched for again with spin–orbit coupling, so its gap with that may be too wide."]}, "run_times": {"this_property": ["r²SCAN+rVV10 finite-difference Γ-point phonons with their ground state (28 atoms, 24 k-points): 2.3 min on 16 vCPUs (AMD EPYC).", "r²SCAN DFPT permittivity and Born charges with their ground state (28 atoms, 24 k-points, further k-points of its own for the field's response): 2.4 min on 16 vCPUs (AMD EPYC).", "Together these used 75 vCPU-minutes."]}}